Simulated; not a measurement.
{"formula": "CaBeZr2N4", "space_group": "Cmcm", "property": "refractive index and optical absorption", "method": {"name": "r²SCAN by independent particles, moved to HSE06's gap, without excitons, local fields, phonons or spin–orbit coupling", "program": "dft", "known_error": "In our tests on 54 crystals with direct gaps over 1.2 eV, it missed the refractive index measured below the gap by 3% on average, while Abbe numbers were about a quarter too high, and absorption near the edge was often only half the measured."}, "notes": ["The onsets share the error of HSE06's gap. In our tests on 150 semiconductors to which it gave 1 to 4 eV, HSE06 missed the measured gap by 0.3 eV on average, and was up to about 1 eV too narrow in ionic ones.", "Coordinates of k are in the reciprocal axes of the conventional cell."], "caution": "Some of these results are doubtful; see the notes after them.", "structure": {"cell": {"a": 3.232, "b": 10.816, "c": 10.8}, "sites": [["Ca", "4c", 0, 0.099, 0.25], ["Be", "4c", 0, 0.826, 0.25], ["Zr", "8f", 0, 0.366, 0.0554], ["N", "4a", 0, 0, 0], ["N", "4c", 0, 0.4184, 0.25], ["N", "8f", 0, 0.2589, 0.6173]], "relaxed_in": "r²SCAN", "starting_structure": "a calculated one from the Alexandria database"}, "values": {"refractive_index_at_long_wavelengths": 2.72, "electronic_permittivity": 7.39, "refractive_index_at_589_nm": 3.07, "refractive_index_at_589_nm_by_polarisation": {"along a": 3.34, "along b": 2.97, "along c": 2.87}, "birefringence_at_long_wavelengths": 0.133, "birefringence_at_589_nm": 0.476, "abbe_number": null, "onset_of_direct_absorption_at_1_per_μm_eV": 2.16, "onset_above_band_gap_eV": 0.74, "onset_of_direct_absorption_at_10_per_μm_eV": 2.63, "direct_absorption_at_589_nm_per_μm": 0.71, "efficiency_of_an_ideal_solar_cell_0.5_μm_thick_by_direct_absorption_percent": 13.3}, "ground_state": {"method": "r²SCAN", "program": "dft", "energy_above_hull_meV_per_atom": 0, "magnetic_order": "none"}, "notes_on_the_results": {"notes": ["Every transition is moved up by 0.61 eV, which makes the least direct gap 1.67 eV, as in HSE06. The band gap in HSE06 is 1.42 eV, and without phonons nothing is absorbed between the two.", "The transition across r²SCAN's least direct gap, at a point near k = (0, 1, 0.17), is forbidden or nearly so: its Kane energy 2|p|²/m is under 0.01 eV. The first transition at that point whose mean Kane energy is 1 eV or more lies 0.57 eV higher.", "Direct absorption that is under 1 per μm, but can still matter in a thick piece, begins at the least direct gap of 1.67 eV.", "Some polarisation reaches 1 per μm at 2.03 eV, and at 2.17 eV all of them do, a spread of 0.14 eV. By axis, it is first reached at 2.16 eV along a, 2.15 eV along b and 2.03 eV along c.", "Up to 9 eV, the mean ε₂, smoothed by 0.1 eV, has peaks of 3.7 at 2.9 eV, 8.7 at 4.9 eV and 8.3 at 7.9 eV.", "Light of 589 nm lies above the direct gap, so the index there is the real part of a complex one, which we haven't tested and which can change fast with the wavelength. The mean index rises by 0.1848 from 656 to 486 nm, for an Abbe number of 11.2, which doesn't count, since the crystal absorbs at or near those wavelengths.", "Sunlight (AM1.5G) offers 32.3 mA/cm² above the band gap of 1.42 eV, of which a film 500 nm thick on a mirror, with no reflection at its front, absorbs 13.2 by direct transitions. With only the radiative loss of a perfect absorber with that gap, a film's efficiency would be 13.3%.", "The remaining notes are on the crystal's structure and ground state.", "At its size, the gap in r²SCAN is typically 20 to 40% too narrow, by our tests, and can be under half the real one."]}, "run_times": {"this_property": ["HSE06 single point with band energies (16 atoms, 96 k-points, bands at 3 k-points): 43 s on 16 vCPUs (Intel Xeon).", "r²SCAN single point with independent-particle optics (16 atoms, 192 k-points, 130 bands, k·p interpolation between the k-points): 1.9 min on 4 vCPUs (Intel Xeon).", "r²SCAN single point with independent-particle optics (16 atoms, 192 k-points, 1 k-point for the optics, 51 empty bands): 53 s on 4 vCPUs (Intel Xeon).", "Together these used 23 vCPU-minutes."]}}